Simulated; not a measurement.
{"formula": "Na4Sc3MoO8", "space_group": "R-3m", "property": "orbital make-up of the electronic states", "method": {"name": "r²SCAN+U (U = 2.7 eV on Mo), with Löwdin's projections of the states", "program": "our DFT code", "known_error": "In our tests on eleven compounds of Cr to Ni, VASP's U, which acts on other orbitals than our DFT code's, gave the d states 1 to 9 points more of the valence edge, in one made the lowest empty state another band's, and moved the d states' centre up by up to 0.4 eV and the anion's p down by up to 0.6 in the five where those were compared, while another choice of orbitals often changes a share by 10 to 60% of itself."}, "notes": ["Our DFT code projects the states on free atoms' orbitals, made orthogonal by Löwdin's method, and our own script averages over energy, so counts and shares are approximate.", "A shell's centre is the mean energy of the middle 80% of its filled states, over all its element's atoms, and its marks are the means around their 10% and 90% points. Its count includes its share of the bonds, so a formally empty shell has one too.", "What a shell has below the lowest energy that is counted, as in the 2s bands of N, O and F, is left out, so its count can be short.", "Energies are from the valence-band top, and states are counted down to −12 eV. A shell may have gaps between its marks, so its centre is a mean and needn't be a level. Weight in a distant band can pull a mark far out, and the centre too.", "The U lowers the filled states of the shell that it acts on and raises the empty ones, so these figures depend on its size.", "The shares of the highest filled and the lowest empty state are means over any states that are degenerate with them. Those within 0.3 eV can differ, since a flatter band nearby can outweigh that state.", "The rest of the states lies in shells that aren't named, such as most elements' outer s, or in no orbital, as between the atoms. Most metals' empty p shells aren't projected on, so their neighbours' counts and shares take in part of that weight.", "The d shell of Sc is wide enough to take in part of the neighbours' states, so its weight in the filled states can be too high.", "The remaining notes are on the crystal's structure and ground state.", "The gap in r²SCAN+U may be too narrow, but a U on Mo or W can also open a gap in a crystal that is really a metal.", "r²SCAN+U can choose the wrong magnetic order, or give one to a crystal that really has none."], "values": {"filled_shells": {"Sc 3d": {"electrons_per_atom": 1.2, "centre_eV": -3.74, "lower_mark_eV": -4.9, "upper_mark_eV": -2.7}, "Mo 4d": {"electrons_per_atom": 4.1, "centre_eV": -2.74, "lower_mark_eV": -5.3, "upper_mark_eV": -0.2}, "O 2p": {"electrons_per_atom": 5.1, "centre_eV": -3.28, "lower_mark_eV": -4.6, "upper_mark_eV": -2.1}}, "shares_within_0.3_eV_of_the_valence_band_top_percent": {"Mo 4d": 55, "O 2p": 40, "Sc 3d": 2, "the rest": 3}, "shares_within_0.3_eV_of_the_conduction_band_bottom_percent": {"Sc 3d": 68, "Mo 4d": 17, "O 2p": 10, "the rest": 5}, "shares_of_the_highest_filled_state_percent": {"Mo 4d": 52, "O 2p": 45, "Sc 3d": 1, "the rest": 2}, "shares_of_the_lowest_empty_state_percent": {"Sc 3d": 68, "Mo 4d": 19, "O 2p": 8, "the rest": 5}}, "structure": {"cell": {"a": 6.319, "c": 16.183}, "sites": [["Na", "3a", 0, 0, 0], ["Na", "9e", 0.5, 0, 0], ["Sc", "9d", 0.5, 0, 0.5], ["Mo", "3b", 0, 0, 0.5], ["O", "6c", 0, 0, 0.2349], ["O", "18h", 0.1644, 0.8356, 0.0975]], "relaxed_in": "r²SCAN+U (U = 2.7 eV on Mo)", "starting_structure": "a calculated one from the Alexandria database"}, "ground_state": {"method": "r²SCAN+U", "program": "our DFT code", "energy_above_hull_meV_per_atom": 0, "magnetic_order": "antiferromagnetic"}, "run_times": {"this_property": ["Our DFT code, r²SCAN+U single point with density of states (32 atoms, 48 k-points, 486-point k-mesh for the density of states, spin-polarised): 53 s on 16 vCPUs (AMD EPYC)."]}}